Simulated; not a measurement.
{"material": "ZrPt₃ on GaAs(110)", "family": "metallic compounds on III–V and II–VI semiconductors", "design": {"semiconductor": "GaAs", "face": "(110)", "contact": "ZrPt3"}, "name": "ZrPt₃ on GaAs(110)", "semiconductor": "GaAs", "semiconductor_face": "(110)", "contact": "ZrPt3", "contact_structure": "relaxed from COD 1522858", "contact_space_group": "Pm-3m", "spin": "none, so any magnetic order is left out", "terminating_element": null, "segregated_element": null, "method": "Periodic cells of alternating semiconductor and contact, each with two interfaces and its own orientation of the contact, which takes the strain. The learned potential PET-MAD chose each cell's endings and arrangement. Our DFT code then relaxed all but the semiconductor's middle in r²SCAN (PAW, 480 eV). A barrier joins r²SCAN's Fermi level to the bulk's HSE06 band edges through the electrostatic potential in that middle, with spin–orbit coupling in the valence edge. It and the interface energy are means of the cell's two interfaces. The interface energy is against the bulk semiconductor and the strained contact, whose strain energy is the learned potential's, at the chemical potentials given, which are in the middle of any range that is left free, and against the pure element for any added atoms. That with no reservoir has each cell at the potentials that favour it least, of those that the two crystals allow. A relaxation has settled once its forces are under 0.12 eV/Å and the next step promises under 0.03 eV, or once they are under 0.35 eV/Å and two steps have gained under 0.03 eV.", "check_against_measurements": {"summary": "This method failed its comparison with measurements on such contacts. Against 47 published barriers of cleanly laid contacts on III–V crystals, nearly all pure metals and two on an antimony-covered face, it was 0.30 eV off (root mean square), and 0.19 eV too low on average. The difference between two contacts on one crystal was 0.22 eV off, which is worse than the 0.17 eV of predicting none, though the difference between two semiconductors under one metal did beat that. These compounds, the ordered alloys and interface energies are unchecked. So these values are this method's, and aren't known to be a real contact's.", "properties": {}}, "notes": ["arsenic's chemical potential is against its layers as r²SCAN relaxed them, which lie much further apart than in grey arsenic", "every interface is clean and at 0 K; the search lets the outer 3 to 4 Å of each crystal mix, which for a reactive metal can take up most or all of the contact, as that may be only 11 Å thick", "the search is short and can miss the lowest arrangement, and the barriers have no image lowering or band bending", "the k-mesh is shifted to leave out the zone's centre, so states at a band's very edge aren't sampled; a negative barrier means that the Fermi level lies in the band, and its size is rough", "VASP supplied the band edges' small steps from the k-mesh to the true extrema, and the spin–orbit shift"], "caution": "Some of these results are doubtful; see the notes after them.", "electron_barrier_eV": 0.41, "hole_barrier_eV": 0.81, "hse06_band_gap_eV": 1.23, "interface_energy_J_per_m2": 0.8, "interface_energy_with_no_reservoir_J_per_m2": 1.4, "values_are": "means over the cells", "cells_without_a_result": 0, "barrier_standard_error_eV": 0.11, "barrier_standard_error_is": "from these cells' scatter", "chemical_potentials_against_the_elements_eV": {"Ga": -0.45, "As": -0.45, "Zr": -2.22, "Pt": -0.74}, "cells": [{"contact_face": "(110)", "contact_strains_percent": [-0.3, -0.3], "area_angstrom2": 45.5, "formula": "As26Ga26Pt28Zr8", "electron_barrier_eV": 0.53, "hole_barrier_eV": 0.69, "interface_energy_J_per_m2": 0.77, "k_mesh": [4, 4, 1], "largest_force_eV_per_angstrom": 0.038, "relaxation_settled": true, "thickest_mixed_layer_angstrom": 0.0, "contact_atoms": 36, "contact_atoms_over_3.6_angstrom_from_the_semiconductors": 20, "structure_from_the_learned_potential": {"lattice_angstrom": [[4.01, 5.671, 0.0], [-4.01, 5.671, 0.0], [-0.006, -2.829, 39.0]], "species": ["Pt", "Pt", "Pt", "Pt", "Pt", "Pt", "Zr", "Zr", "Pt", "Pt", "Pt", "Pt", "Ga", "Ga", "As", "As", "As", "As", "Ga", "Ga", "Ga", "Ga", "As", "As", "Ga", "As", "Ga", "As", "Ga", "As", "Ga", "As", "Ga", "As", "Ga", "As", "Ga", "As", "Ga", "As", "Ga", "As", "Ga", "As", "Ga", "As", "Ga", "As", "Ga", "As", "Ga", "As", "As", "As", "Ga", "Ga", "Ga", "Ga", "As", "As", "As", "As", "Ga", "Ga", "Pt", "Pt", "Pt", "Pt", "Zr", "Zr", "Pt", "Pt", "Pt", "Pt", "Pt", "Pt", "Pt", "Pt", "Zr", "Zr", "Pt", "Pt", "Pt", "Pt", "Pt", "Pt", "Zr", "Zr"], "cartesian_positions_angstrom": [[0.005, 0.368, -16.655], [0.009, 6.038, -16.654], [0.008, 3.222, -16.643], [0.003, 8.893, -16.644], [-1.997, 7.457, -15.297], [2.012, 7.481, -15.285], [2.009, 4.632, -15.213], [-2.001, 4.632, -15.142], [-0.016, 0.4, -13.813], [0.027, 6.071, -13.81], [0.001, 8.816, -13.764], [0.009, 3.146, -13.764], [-2.003, 7.258, -12.668], [2.008, 7.728, -12.591], [-0.73, 10.293, -12.009], [0.743, 4.622, -12.006], [-1.999, 7.035, -10.144], [2.01, 7.208, -10.079], [0.05, 5.731, -9.888], [-0.039, 11.402, -9.889], [-2.002, 8.46, -8.062], [2.007, 8.538, -8.015], [0.025, 4.227, -7.991], [-0.02, 9.898, -7.991], [0.0, 0.0, -6.015], [-2.005, 7.088, -6.015], [0.0, 5.671, -6.015], [2.005, 7.088, -6.015], [2.005, 2.835, -4.01], [0.0, 9.924, -4.01], [-2.005, 2.835, -4.01], [0.0, 4.253, -4.01], [-4.01, 5.671, -2.005], [-2.005, 7.088, -2.005], [0.0, 5.671, -2.005], [2.005, 7.088, -2.005], [2.005, 2.835, 0.0], [0.0, 9.924, 0.0], [-2.005, 2.835, 0.0], [0.0, 4.253, 0.0], [0.0, 0.0, 2.005], [-2.005, 7.088, 2.005], [0.0, 5.671, 2.005], [2.005, 7.088, 2.005], [-2.005, 8.506, 4.01], [0.0, 9.924, 4.01], [-2.005, 2.835, 4.01], [0.0, 4.253, 4.01], [0.0, 0.0, 6.015], [-2.005, 7.088, 6.015], [0.0, 5.671, 6.015], [2.005, 7.088, 6.015], [0.021, 4.229, 7.993], [-0.025, 9.9, 7.992], [2.003, 8.538, 8.015], [-2.007, 8.461, 8.062], [-0.046, 11.404, 9.885], [0.045, 5.73, 9.889], [2.003, 7.21, 10.08], [-2.004, 7.035, 10.144], [-0.733, 10.301, 12.008], [0.741, 4.627, 12.009], [2.003, 7.738, 12.59], [-2.006, 7.27, 12.664], [-0.009, 8.82, 13.76], [0.0, 3.152, 13.761], [0.021, 6.077, 13.808], [-0.024, 0.407, 13.81], [-2.008, 4.639, 15.136], [2.002, 4.64, 15.211], [2.003, 7.488, 15.281], [-2.006, 7.464, 15.29], [-0.003, 8.9, 16.636], [0.0, 3.229, 16.636], [-0.005, 0.374, 16.65], [0.0, 6.044, 16.649], [2.004, 4.636, 18.044], [-2.006, 4.636, 18.033], [-2.007, 7.471, 18.072], [2.003, 7.473, 18.073], [-0.004, 8.889, 19.493], [-0.001, 3.218, 19.493], [-0.001, 6.054, 19.501], [-0.002, 0.383, 19.502], [-2.005, 7.471, 20.951], [2.005, 7.471, 20.959], [-2.006, 4.635, 20.918], [2.003, 4.638, 20.932]]}, "structure_relaxed_in_r2scan": {"lattice_angstrom": [[4.01, 5.671, 0.0], [-4.01, 5.671, 0.0], [-0.006, -2.832, 38.973]], "species": ["Pt", "Pt", "Pt", "Pt", "Pt", "Pt", "Zr", "Zr", "Pt", "Pt", "Pt", "Pt", "Ga", "Ga", "As", "As", "As", "As", "Ga", "Ga", "Ga", "Ga", "As", "As", "Ga", "As", "Ga", "As", "Ga", "As", "Ga", "As", "Ga", "As", "Ga", "As", "Ga", "As", "Ga", "As", "Ga", "As", "Ga", "As", "Ga", "As", "Ga", "As", "Ga", "As", "Ga", "As", "As", "As", "Ga", "Ga", "Ga", "Ga", "As", "As", "As", "As", "Ga", "Ga", "Pt", "Pt", "Pt", "Pt", "Zr", "Zr", "Pt", "Pt", "Pt", "Pt", "Pt", "Pt", "Pt", "Pt", "Zr", "Zr", "Pt", "Pt", "Pt", "Pt", "Pt", "Pt", "Zr", "Zr"], "cartesian_positions_angstrom": [[-0.002, 0.368, -16.644], [0.01, 6.039, -16.644], [0.008, 3.222, -16.632], [0.002, 8.892, -16.632], [-2.001, 7.456, -15.285], [2.009, 7.469, -15.268], [2.009, 4.628, -15.209], [-2.001, 4.63, -15.137], [-0.005, 0.388, -13.791], [0.014, 6.059, -13.791], [0.019, 8.816, -13.753], [-0.011, 3.146, -13.753], [-2.001, 7.218, -12.669], [2.009, 7.801, -12.559], [-0.738, 10.276, -11.987], [0.745, 4.606, -11.986], [-2.002, 7.033, -10.144], [2.008, 7.219, -10.049], [0.055, 5.731, -9.883], [-0.049, 11.401, -9.884], [-2.003, 8.453, -8.071], [2.006, 8.546, -8.007], [0.028, 4.231, -7.98], [-0.025, 9.902, -7.98], [0.0, 0.0, -6.015], [-2.005, 7.088, -6.015], [0.0, 5.671, -6.015], [2.005, 7.088, -6.015], [2.005, 2.835, -4.01], [0.0, 9.924, -4.01], [-2.005, 2.835, -4.01], [0.0, 4.253, -4.01], [-4.01, 5.671, -2.005], [-2.005, 7.088, -2.005], [0.0, 5.671, -2.005], [2.005, 7.088, -2.005], [2.005, 2.835, 0.0], [0.0, 9.924, 0.0], [-2.005, 2.835, 0.0], [0.0, 4.253, 0.0], [0.0, 0.0, 2.005], [-2.005, 7.088, 2.005], [0.0, 5.671, 2.005], [2.005, 7.088, 2.005], [-2.005, 8.506, 4.01], [0.0, 9.924, 4.01], [-2.005, 2.835, 4.01], [0.0, 4.253, 4.01], [0.0, 0.0, 6.015], [-2.005, 7.088, 6.015], [0.0, 5.671, 6.015], [2.005, 7.088, 6.015], [0.025, 4.234, 7.983], [-0.027, 9.904, 7.983], [2.004, 8.546, 8.009], [-2.006, 8.453, 8.072], [-0.054, 11.404, 9.889], [0.051, 5.734, 9.889], [2.004, 7.224, 10.057], [-2.006, 7.036, 10.15], [-0.744, 10.284, 11.995], [0.74, 4.613, 11.995], [2.003, 7.805, 12.572], [-2.006, 7.225, 12.676], [0.014, 8.825, 13.762], [-0.018, 3.155, 13.763], [0.009, 6.067, 13.8], [-0.012, 0.398, 13.8], [-2.007, 4.635, 15.146], [2.004, 4.637, 15.22], [2.003, 7.476, 15.28], [-2.007, 7.463, 15.294], [-0.006, 8.898, 16.643], [0.003, 3.227, 16.643], [-0.006, 0.373, 16.654], [0.003, 6.044, 16.654], [2.003, 4.634, 18.042], [-2.007, 4.636, 18.036], [-2.007, 7.471, 18.067], [2.003, 7.473, 18.069], [0.001, 8.889, 19.489], [-0.004, 3.219, 19.489], [-0.001, 6.054, 19.496], [-0.003, 0.383, 19.495], [-2.007, 7.47, 20.944], [2.003, 7.468, 20.947], [-2.007, 4.634, 20.907], [2.003, 4.636, 20.926]]}}, {"contact_face": "(110)", "contact_strains_percent": [-0.3, -0.3], "area_angstrom2": 68.2, "formula": "As42Ga43Pt42Zr12", "electron_barrier_eV": 0.51, "hole_barrier_eV": 0.71, "interface_energy_J_per_m2": 1.01, "rough_electron_barriers_at_the_semiconductors_upper_and_lower_faces_from_the_field_in_its_middle_eV": [0.62, 0.41], "k_mesh": [4, 4, 1], "largest_force_eV_per_angstrom": 0.039, "relaxation_settled": true, "thickest_mixed_layer_angstrom": 0.0, "contact_atoms": 54, "contact_atoms_over_3.6_angstrom_from_the_semiconductors": 30, "structure_from_the_learned_potential": {"lattice_angstrom": [[4.01, 5.671, 0.0], [-8.019, 5.671, 0.0], [-4.543, 1.045, 41.183]], "species": ["Pt", "Pt", "Pt", "Pt", "Pt", "Pt", "Pt", "Pt", "Pt", "Zr", "Zr", "Zr", "Pt", "Pt", "Pt", "Pt", "Pt", "Pt", "Ga", "As", "As", "Ga", "Ga", "As", "As", "Ga", "Ga", "As", "Ga", "As", "As", "As", "Ga", "As", "Ga", "Ga", "Ga", "Ga", "Ga", "As", "As", "As", "Ga", "As", "Ga", "As", "Ga", "As", "Ga", "As", "Ga", "As", "Ga", "As", "Ga", "As", "Ga", "As", "Ga", "As", "Ga", "As", "Ga", "As", "Ga", "As", "Ga", "As", "Ga", "As", "Ga", "As", "Ga", "As", "Ga", "As", "Ga", "As", "Ga", "As", "Ga", "As", "Ga", "As", "As", "As", "As", "Ga", "Ga", "Ga", "Ga", "Ga", "Ga", "As", "As", "As", "As", "As", "Ga", "As", "Ga", "Ga", "Ga", "Pt", "Pt", "Pt", "Pt", "Pt", "Pt", "Zr", "Zr", "Zr", "Pt", "Pt", "Pt", "Pt", "Pt", "Pt", "Pt", "Pt", "Pt", "Pt", "Pt", "Pt", "Zr", "Zr", "Zr", "Pt", "Pt", "Pt", "Pt", "Pt", "Pt", "Pt", "Pt", "Pt", "Zr", "Zr", "Zr"], "cartesian_positions_angstrom": [[-3.453, 4.492, -18.713], [-0.777, 5.434, -18.717], [-4.79, 8.278, -18.707], [0.573, 1.648, -18.702], [-2.096, 9.224, -18.677], [1.897, 6.372, -18.672], [-4.093, 10.63, -17.312], [-2.832, 6.866, -17.302], [-1.407, 3.053, -17.308], [-0.112, 7.791, -17.245], [1.216, 4.017, -17.26], [-5.451, 5.935, -17.178], [-3.357, 4.414, -15.916], [-0.898, 5.486, -15.918], [-4.807, 8.364, -15.85], [0.576, 1.695, -15.834], [-2.164, 9.2, -15.782], [2.038, 6.337, -15.766], [-4.058, 10.625, -14.616], [-2.879, 2.451, -14.379], [-1.283, 7.417, -14.28], [0.732, 4.77, -14.309], [-4.833, 5.034, -14.107], [-5.874, 7.219, -13.986], [-3.962, 9.9, -12.149], [-2.067, 2.994, -12.082], [-1.989, 8.407, -11.99], [0.085, 4.206, -12.033], [-5.937, 8.482, -11.881], [-4.112, 4.312, -11.883], [2.033, 7.114, -10.138], [-2.018, 7.028, -9.995], [-4.003, 11.313, -10.111], [-6.029, 7.072, -9.929], [0.036, 5.702, -10.045], [-4.052, 5.689, -9.899], [-1.984, 2.814, -8.05], [-2.014, 8.504, -8.016], [-6.021, 8.537, -7.978], [-4.014, 9.938, -8.055], [0.002, 4.27, -8.042], [-4.002, 4.212, -7.982], [-4.01, 5.671, -6.015], [-2.005, 7.088, -6.015], [0.0, 0.0, -6.015], [-6.015, 7.088, -6.015], [0.0, 5.671, -6.015], [-2.005, 1.418, -6.015], [-2.005, 8.506, -4.01], [-4.01, 4.253, -4.01], [2.005, 2.835, -4.01], [-4.01, 9.924, -4.01], [-2.005, 2.835, -4.01], [0.0, 4.253, -4.01], [-4.01, 5.671, -2.005], [-2.005, 7.088, -2.005], [0.0, 0.0, -2.005], [-6.015, 7.088, -2.005], [0.0, 5.671, -2.005], [-2.005, 1.418, -2.005], [-2.005, 8.506, 0.0], [-4.01, 4.253, 0.0], [2.005, 2.835, 0.0], [-4.01, 9.924, 0.0], [-2.005, 2.835, 0.0], [0.0, 4.253, 0.0], [-4.01, 5.671, 2.005], [-2.005, 7.088, 2.005], [0.0, 0.0, 2.005], [-6.015, 7.088, 2.005], [0.0, 5.671, 2.005], [-2.005, 1.418, 2.005], [-2.005, 8.506, 4.01], [-4.01, 4.253, 4.01], [2.005, 2.835, 4.01], [-4.01, 9.924, 4.01], [-2.005, 2.835, 4.01], [0.0, 4.253, 4.01], [-4.01, 5.671, 6.015], [-2.005, 7.088, 6.015], [0.0, 0.0, 6.015], [-6.015, 7.088, 6.015], [0.0, 5.671, 6.015], [-2.005, 1.418, 6.015], [-4.008, 9.929, 7.995], [-0.018, 4.22, 8.002], [-3.991, 4.243, 8.042], [-2.0, 8.541, 7.97], [-6.015, 8.523, 8.006], [-2.009, 2.788, 8.103], [-4.078, 5.784, 9.932], [0.039, 5.625, 9.992], [-3.996, 11.361, 9.967], [-1.948, 7.086, 9.954], [-6.056, 7.186, 10.04], [2.007, 7.041, 10.206], [0.034, 3.95, 11.918], [-3.858, 9.927, 11.94], [-1.877, 8.446, 11.981], [-4.438, 4.822, 12.261], [-5.675, 8.264, 12.284], [-2.072, 5.479, 12.532], [1.94, 7.022, 12.773], [0.045, 8.453, 13.878], [1.368, 4.643, 13.893], [-5.214, 6.502, 13.95], [-1.311, 3.579, 13.99], [-4.06, 11.204, 13.98], [-2.604, 7.356, 14.047], [0.741, 2.206, 15.281], [-1.999, 9.816, 15.29], [-0.62, 6.03, 15.334], [-4.638, 8.828, 15.389], [2.02, 6.962, 15.422], [-3.322, 5.048, 15.453], [1.374, 4.583, 16.775], [-3.974, 11.22, 16.779], [0.015, 8.363, 16.783], [-1.292, 3.643, 16.792], [-5.329, 6.475, 16.787], [-2.64, 7.437, 16.83], [0.702, 2.232, 18.187], [-0.632, 6.007, 18.196], [-1.976, 9.798, 18.188], [2.032, 6.953, 18.214], [-3.308, 5.065, 18.206], [-4.65, 8.846, 18.187], [-3.982, 11.204, 19.629], [-1.304, 3.645, 19.632], [-2.64, 7.433, 19.656], [1.37, 4.589, 19.642], [0.03, 8.374, 19.637], [-5.317, 6.486, 19.635], [2.032, 6.955, 21.092], [-3.31, 5.068, 21.078], [-4.65, 8.845, 21.091], [-0.635, 6.007, 21.068], [-1.975, 9.79, 21.083], [0.691, 2.232, 21.082]]}, "structure_relaxed_in_r2scan": {"lattice_angstrom": [[4.01, 5.671, 0.0], [-8.019, 5.671, 0.0], [-4.554, 1.046, 41.174]], "species": ["Pt", "Pt", "Pt", "Pt", "Pt", "Pt", "Pt", "Pt", "Pt", "Zr", "Zr", "Zr", "Pt", "Pt", "Pt", "Pt", "Pt", "Pt", "Ga", "As", "As", "Ga", "Ga", "As", "As", "Ga", "Ga", "As", "Ga", "As", "As", "As", "Ga", "As", "Ga", "Ga", "Ga", "Ga", "Ga", "As", "As", "As", "Ga", "As", "Ga", "As", "Ga", "As", "Ga", "As", "Ga", "As", "Ga", "As", "Ga", "As", "Ga", "As", "Ga", "As", "Ga", "As", "Ga", "As", "Ga", "As", "Ga", "As", "Ga", "As", "Ga", "As", "Ga", "As", "Ga", "As", "Ga", "As", "Ga", "As", "Ga", "As", "Ga", "As", "As", "As", "As", "Ga", "Ga", "Ga", "Ga", "Ga", "Ga", "As", "As", "As", "As", "As", "Ga", "As", "Ga", "Ga", "Ga", "Pt", "Pt", "Pt", "Pt", "Pt", "Pt", "Zr", "Zr", "Zr", "Pt", "Pt", "Pt", "Pt", "Pt", "Pt", "Pt", "Pt", "Pt", "Pt", "Pt", "Pt", "Zr", "Zr", "Zr", "Pt", "Pt", "Pt", "Pt", "Pt", "Pt", "Pt", "Pt", "Pt", "Zr", "Zr", "Zr"], "cartesian_positions_angstrom": [[-3.448, 4.483, -18.706], [-0.765, 5.428, -18.713], [-4.782, 8.266, -18.698], [0.584, 1.653, -18.695], [-2.096, 9.224, -18.67], [1.915, 6.365, -18.684], [-4.084, 10.643, -17.305], [-2.805, 6.849, -17.318], [-1.418, 3.051, -17.311], [-0.104, 7.784, -17.259], [1.217, 4.0, -17.255], [-5.434, 5.938, -17.205], [-3.353, 4.403, -15.906], [-0.887, 5.483, -15.91], [-4.81, 8.39, -15.856], [0.596, 1.69, -15.811], [-2.161, 9.191, -15.771], [2.047, 6.346, -15.771], [-4.06, 10.601, -14.612], [-2.872, 2.445, -14.371], [-1.271, 7.41, -14.256], [0.752, 4.744, -14.325], [-4.839, 5.06, -14.107], [-5.836, 7.251, -13.978], [-3.978, 9.935, -12.124], [-2.081, 2.994, -12.072], [-2.01, 8.432, -11.975], [0.074, 4.216, -12.046], [-5.943, 8.496, -11.874], [-4.128, 4.311, -11.871], [2.021, 7.119, -10.123], [-2.029, 7.029, -9.991], [-4.009, 11.325, -10.096], [-6.035, 7.085, -9.922], [0.028, 5.702, -10.054], [-4.066, 5.691, -9.9], [-1.989, 2.815, -8.052], [-2.021, 8.5, -8.018], [-6.024, 8.537, -7.977], [-4.016, 9.943, -8.046], [-0.002, 4.275, -8.042], [-4.008, 4.214, -7.98], [-4.01, 5.671, -6.015], [-2.005, 7.088, -6.015], [0.0, 0.0, -6.015], [-6.015, 7.088, -6.015], [0.0, 5.671, -6.015], [-2.005, 1.418, -6.015], [-2.005, 8.506, -4.01], [-4.01, 4.253, -4.01], [2.005, 2.835, -4.01], [-4.01, 9.924, -4.01], [-2.005, 2.835, -4.01], [0.0, 4.253, -4.01], [-4.01, 5.671, -2.005], [-2.005, 7.088, -2.005], [0.0, 0.0, -2.005], [-6.015, 7.088, -2.005], [0.0, 5.671, -2.005], [-2.005, 1.418, -2.005], [-2.005, 8.506, 0.0], [-4.01, 4.253, 0.0], [2.005, 2.835, 0.0], [-4.01, 9.924, 0.0], [-2.005, 2.835, 0.0], [0.0, 4.253, 0.0], [-4.01, 5.671, 2.005], [-2.005, 7.088, 2.005], [0.0, 0.0, 2.005], [-6.015, 7.088, 2.005], [0.0, 5.671, 2.005], [-2.005, 1.418, 2.005], [-2.005, 8.506, 4.01], [-4.01, 4.253, 4.01], [2.005, 2.835, 4.01], [-4.01, 9.924, 4.01], [-2.005, 2.835, 4.01], [0.0, 4.253, 4.01], [-4.01, 5.671, 6.015], [-2.005, 7.088, 6.015], [0.0, 0.0, 6.015], [-6.015, 7.088, 6.015], [0.0, 5.671, 6.015], [-2.005, 1.418, 6.015], [-4.005, 9.935, 7.988], [-0.012, 4.227, 8.003], [-3.982, 4.248, 8.025], [-1.997, 8.552, 7.964], [-6.009, 8.524, 8.007], [-1.999, 2.788, 8.099], [-4.044, 5.774, 9.931], [0.036, 5.652, 9.985], [-4.001, 11.366, 9.966], [-1.945, 7.11, 9.918], [-6.042, 7.164, 10.022], [2.006, 7.063, 10.183], [0.007, 3.987, 11.902], [-3.875, 9.896, 11.902], [-1.89, 8.44, 11.981], [-4.428, 4.815, 12.27], [-5.697, 8.282, 12.268], [-2.078, 5.46, 12.598], [1.938, 6.998, 12.774], [0.052, 8.459, 13.9], [1.334, 4.647, 13.899], [-5.2, 6.526, 13.956], [-1.317, 3.538, 13.984], [-4.071, 11.172, 13.983], [-2.594, 7.366, 14.062], [0.749, 2.195, 15.258], [-2.011, 9.828, 15.272], [-0.624, 6.017, 15.332], [-4.645, 8.833, 15.397], [2.019, 6.949, 15.429], [-3.32, 5.05, 15.476], [1.362, 4.575, 16.788], [-3.984, 11.214, 16.782], [0.01, 8.356, 16.799], [-1.299, 3.637, 16.805], [-5.32, 6.478, 16.801], [-2.638, 7.437, 16.834], [0.703, 2.224, 18.184], [-0.637, 5.995, 18.201], [-1.983, 9.8, 18.179], [2.024, 6.948, 18.204], [-3.308, 5.056, 18.203], [-4.65, 8.844, 18.186], [-3.984, 11.206, 19.63], [-1.308, 3.637, 19.64], [-2.646, 7.438, 19.651], [1.37, 4.58, 19.64], [0.024, 8.367, 19.641], [-5.319, 6.484, 19.638], [2.03, 6.947, 21.099], [-3.314, 5.069, 21.077], [-4.651, 8.841, 21.103], [-0.638, 6.001, 21.067], [-1.975, 9.789, 21.078], [0.691, 2.227, 21.076]]}}, {"contact_face": "(100)", "contact_strains_percent": [5.7, -0.3], "area_angstrom2": 68.2, "formula": "As39Ga39Pt44Zr12", "electron_barrier_eV": 0.2, "hole_barrier_eV": 1.03, "interface_energy_J_per_m2": 0.63, "k_mesh": [6, 2, 1], "largest_force_eV_per_angstrom": 0.051, "relaxation_settled": true, "thickest_mixed_layer_angstrom": 0.0, "contact_atoms": 56, "contact_atoms_over_3.6_angstrom_from_the_semiconductors": 32, "structure_from_the_learned_potential": {"lattice_angstrom": [[0.0, 5.671, 0.0], [-12.029, 0.0, 0.0], [4.0, 0.01, 39.705]], "species": ["Pt", "Zr", "Pt", "Pt", "Zr", "Zr", "Pt", "Zr", "Pt", "Pt", "Pt", "Pt", "Pt", "Pt", "Pt", "Pt", "As", "Ga", "Ga", "Ga", "As", "As", "As", "As", "Ga", "As", "Ga", "Ga", "Ga", "Ga", "Ga", "As", "As", "As", "Ga", "As", "Ga", "As", "Ga", "As", "Ga", "As", "Ga", "As", "Ga", "As", "Ga", "As", "Ga", "As", "Ga", "As", "Ga", "As", "Ga", "As", "Ga", "As", "Ga", "As", "Ga", "As", "Ga", "As", "Ga", "As", "Ga", "As", "Ga", "As", "Ga", "As", "Ga", "As", "Ga", "As", "As", "As", "As", "Ga", "Ga", "Ga", "Ga", "Ga", "As", "Ga", "As", "As", "As", "As", "Ga", "Ga", "Ga", "As", "Pt", "Pt", "Pt", "Pt", "Pt", "Pt", "Pt", "Pt", "Zr", "Pt", "Zr", "Zr", "Pt", "Pt", "Zr", "Pt", "Pt", "Pt", "Pt", "Pt", "Pt", "Pt", "Pt", "Pt", "Pt", "Pt", "Pt", "Pt", "Zr", "Zr", "Zr", "Zr", "Pt", "Pt", "Pt", "Pt", "Pt", "Pt", "Pt", "Pt"], "cartesian_positions_angstrom": [[-4.002, 4.713, -16.146], [-4.004, 1.889, -16.008], [-0.983, 1.877, -15.942], [-7.025, 1.877, -15.944], [-6.99, 4.707, -15.929], [-1.019, 4.708, -15.928], [-10.015, 4.698, -15.783], [-10.021, 1.868, -15.73], [-2.597, 0.46, -14.068], [-5.414, 0.459, -14.071], [-2.6, 3.317, -14.048], [-5.412, 3.317, -14.048], [-8.275, 0.464, -13.832], [-11.762, 0.468, -13.833], [-11.774, 3.253, -13.819], [-8.267, 3.251, -13.818], [-4.006, 4.749, -12.561], [-10.019, 1.867, -12.524], [-6.636, 1.899, -12.432], [-1.372, 1.9, -12.432], [-11.244, 4.681, -11.962], [-8.787, 4.681, -11.962], [-1.952, 1.389, -10.101], [-6.055, 1.389, -10.1], [-4.004, 5.659, -10.154], [-10.017, 1.52, -9.992], [-11.966, 5.714, -9.83], [-8.07, 5.713, -9.829], [-5.996, 2.815, -8.045], [-2.017, 2.815, -8.045], [-10.022, 2.873, -7.966], [-4.006, 4.255, -8.107], [-0.01, 4.215, -7.963], [-8.004, 4.213, -7.962], [0.0, 0.0, -6.015], [-2.005, 1.418, -6.015], [-8.019, 0.0, -6.015], [-10.024, 1.418, -6.015], [-4.01, 0.0, -6.015], [-6.015, 1.418, -6.015], [-10.024, 2.835, -4.01], [0.0, 4.253, -4.01], [-6.015, 2.835, -4.01], [-8.019, 4.253, -4.01], [-2.005, 2.835, -4.01], [-4.01, 4.253, -4.01], [-8.019, 0.0, -2.005], [-10.024, 1.418, -2.005], [-4.01, 0.0, -2.005], [-6.015, 1.418, -2.005], [0.0, 0.0, -2.005], [-2.005, 1.418, -2.005], [-6.015, 2.835, 0.0], [-8.019, 4.253, 0.0], [-2.005, 2.835, 0.0], [-4.01, 4.253, 0.0], [-10.024, 2.835, 0.0], [-12.029, 4.253, 0.0], [-4.01, 0.0, 2.005], [-6.015, 1.418, 2.005], [0.0, 0.0, 2.005], [-2.005, 1.418, 2.005], [-8.019, 0.0, 2.005], [-10.024, 1.418, 2.005], [-2.005, 2.835, 4.01], [-4.01, 4.253, 4.01], [-10.024, 2.835, 4.01], [-12.029, 4.253, 4.01], [-6.015, 2.835, 4.01], [-8.019, 4.253, 4.01], [0.0, 0.0, 6.015], [-2.005, 1.418, 6.015], [-8.019, 0.0, 6.015], [-10.024, 1.418, 6.015], [-4.01, 0.0, 6.015], [-6.015, 1.418, 6.015], [-3.999, 4.214, 7.959], [-8.035, 4.216, 7.962], [-12.032, 4.256, 8.105], [-6.018, 2.875, 7.966], [-1.992, 2.816, 8.043], [-10.042, 2.818, 8.043], [-4.066, 5.712, 9.826], [-7.964, 5.715, 9.829], [-6.014, 1.519, 9.992], [-12.031, 5.656, 10.153], [-9.98, 1.389, 10.099], [-2.052, 1.388, 10.1], [-7.244, 4.691, 11.963], [-4.788, 4.694, 11.963], [-9.404, 1.905, 12.431], [-2.632, 1.904, 12.433], [-6.018, 1.878, 12.521], [-12.033, 4.754, 12.561], [-4.264, 3.258, 13.813], [-7.775, 3.26, 13.818], [-7.762, 0.477, 13.83], [-4.275, 0.473, 13.833], [-10.628, 3.325, 14.047], [-1.411, 3.323, 14.051], [-10.626, 0.467, 14.07], [-1.412, 0.466, 14.069], [-6.022, 1.88, 15.732], [-6.018, 4.709, 15.782], [-9.046, 4.716, 15.931], [-2.992, 4.716, 15.932], [-9.013, 1.887, 15.942], [-3.027, 1.887, 15.942], [-12.031, 1.897, 16.012], [-12.032, 4.722, 16.147], [-1.592, 0.48, 17.95], [-10.448, 3.298, 17.957], [-7.456, 0.471, 17.819], [-4.582, 3.302, 17.825], [-4.58, 0.471, 17.82], [-1.586, 3.299, 17.955], [-10.443, 0.48, 17.953], [-7.454, 3.302, 17.824], [-3.11, 1.888, 19.853], [-12.032, 4.727, 19.852], [-8.924, 1.887, 19.854], [-6.019, 4.724, 19.852], [-3.114, 4.725, 19.854], [-12.034, 1.886, 19.853], [-8.922, 4.725, 19.855], [-6.019, 1.886, 19.854], [-1.59, 0.48, 21.755], [-10.449, 3.299, 21.751], [-7.456, 0.47, 21.887], [-4.582, 3.302, 21.88], [-4.579, 0.471, 21.885], [-1.585, 3.3, 21.751], [-10.444, 0.481, 21.755], [-7.453, 3.303, 21.883]]}, "structure_relaxed_in_r2scan": {"lattice_angstrom": [[0.0, 5.671, 0.0], [-12.029, 0.0, 0.0], [4.001, 0.011, 39.582]], "species": ["Pt", "Zr", "Pt", "Pt", "Zr", "Zr", "Pt", "Zr", "Pt", "Pt", "Pt", "Pt", "Pt", "Pt", "Pt", "Pt", "As", "Ga", "Ga", "Ga", "As", "As", "As", "As", "Ga", "As", "Ga", "Ga", "Ga", "Ga", "Ga", "As", "As", "As", "Ga", "As", "Ga", "As", "Ga", "As", "Ga", "As", "Ga", "As", "Ga", "As", "Ga", "As", "Ga", "As", "Ga", "As", "Ga", "As", "Ga", "As", "Ga", "As", "Ga", "As", "Ga", "As", "Ga", "As", "Ga", "As", "Ga", "As", "Ga", "As", "Ga", "As", "Ga", "As", "Ga", "As", "As", "As", "As", "Ga", "Ga", "Ga", "Ga", "Ga", "As", "Ga", "As", "As", "As", "As", "Ga", "Ga", "Ga", "As", "Pt", "Pt", "Pt", "Pt", "Pt", "Pt", "Pt", "Pt", "Zr", "Pt", "Zr", "Zr", "Pt", "Pt", "Zr", "Pt", "Pt", "Pt", "Pt", "Pt", "Pt", "Pt", "Pt", "Pt", "Pt", "Pt", "Pt", "Pt", "Zr", "Zr", "Zr", "Zr", "Pt", "Pt", "Pt", "Pt", "Pt", "Pt", "Pt", "Pt"], "cartesian_positions_angstrom": [[-4.005, 4.708, -16.1], [-4.005, 1.881, -15.984], [-1.001, 1.873, -15.911], [-7.008, 1.873, -15.911], [-7.003, 4.708, -15.885], [-1.006, 4.708, -15.885], [-10.019, 4.697, -15.758], [-10.019, 1.856, -15.676], [-2.602, 0.453, -14.087], [-5.407, 0.453, -14.086], [-2.601, 3.316, -14.073], [-5.407, 3.317, -14.072], [-8.25, 0.455, -13.808], [-11.789, 0.454, -13.808], [-11.787, 3.259, -13.798], [-8.251, 3.259, -13.798], [-4.004, 4.738, -12.578], [-10.02, 1.855, -12.54], [-6.61, 1.893, -12.454], [-1.399, 1.891, -12.455], [-11.229, 4.672, -11.918], [-8.81, 4.673, -11.919], [-1.953, 1.388, -10.102], [-6.059, 1.388, -10.101], [-4.006, 5.652, -10.175], [-10.021, 1.545, -9.994], [-11.956, 5.733, -9.816], [-8.085, 5.733, -9.816], [-5.989, 2.819, -8.062], [-2.027, 2.819, -8.063], [-10.022, 2.883, -7.979], [-4.008, 4.27, -8.101], [-0.017, 4.218, -7.95], [-7.998, 4.218, -7.95], [0.0, 0.0, -6.015], [-2.005, 1.418, -6.015], [-8.019, 0.0, -6.015], [-10.024, 1.418, -6.015], [-4.01, 0.0, -6.015], [-6.015, 1.418, -6.015], [-10.024, 2.835, -4.01], [0.0, 4.253, -4.01], [-6.015, 2.835, -4.01], [-8.019, 4.253, -4.01], [-2.005, 2.835, -4.01], [-4.01, 4.253, -4.01], [-8.019, 0.0, -2.005], [-10.024, 1.418, -2.005], [-4.01, 0.0, -2.005], [-6.015, 1.418, -2.005], [0.0, 0.0, -2.005], [-2.005, 1.418, -2.005], [-6.015, 2.835, 0.0], [-8.019, 4.253, 0.0], [-2.005, 2.835, 0.0], [-4.01, 4.253, 0.0], [-10.024, 2.835, 0.0], [-12.029, 4.253, 0.0], [-4.01, 0.0, 2.005], [-6.015, 1.418, 2.005], [0.0, 0.0, 2.005], [-2.005, 1.418, 2.005], [-8.019, 0.0, 2.005], [-10.024, 1.418, 2.005], [-2.005, 2.835, 4.01], [-4.01, 4.253, 4.01], [-10.024, 2.835, 4.01], [-12.029, 4.253, 4.01], [-6.015, 2.835, 4.01], [-8.019, 4.253, 4.01], [0.0, 0.0, 6.015], [-2.005, 1.418, 6.015], [-8.019, 0.0, 6.015], [-10.024, 1.418, 6.015], [-4.01, 0.0, 6.015], [-6.015, 1.418, 6.015], [-3.992, 4.22, 7.956], [-8.04, 4.221, 7.956], [-12.031, 4.272, 8.107], [-6.016, 2.882, 7.984], [-1.982, 2.819, 8.068], [-10.05, 2.819, 8.068], [-4.082, 5.733, 9.827], [-7.952, 5.735, 9.827], [-6.016, 1.547, 10.004], [-12.031, 5.654, 10.186], [-9.978, 1.392, 10.114], [-2.056, 1.391, 10.114], [-7.229, 4.68, 11.937], [-4.808, 4.682, 11.938], [-9.428, 1.899, 12.473], [-2.608, 1.899, 12.473], [-6.019, 1.864, 12.557], [-12.032, 4.747, 12.599], [-4.251, 3.268, 13.819], [-7.786, 3.268, 13.819], [-7.787, 0.464, 13.828], [-4.249, 0.464, 13.83], [-10.629, 3.325, 14.095], [-1.407, 3.325, 14.094], [-10.63, 0.462, 14.109], [-1.406, 0.462, 14.109], [-6.02, 1.865, 15.702], [-6.019, 4.707, 15.786], [-9.034, 4.718, 15.911], [-3.002, 4.718, 15.911], [-9.028, 1.882, 15.938], [-3.009, 1.883, 15.938], [-12.034, 1.89, 16.009], [-12.033, 4.717, 16.126], [-1.578, 0.47, 17.936], [-10.454, 3.302, 17.94], [-7.458, 0.474, 17.798], [-4.58, 3.294, 17.802], [-4.58, 0.474, 17.798], [-1.584, 3.302, 17.94], [-10.459, 0.47, 17.936], [-7.457, 3.294, 17.802], [-3.126, 1.882, 19.807], [-12.033, 4.722, 19.808], [-8.912, 1.883, 19.807], [-6.019, 4.723, 19.808], [-3.116, 4.72, 19.807], [-12.033, 1.885, 19.808], [-8.922, 4.72, 19.807], [-6.018, 1.888, 19.807], [-1.58, 0.471, 21.677], [-10.452, 3.303, 21.673], [-7.457, 0.475, 21.816], [-4.58, 3.295, 21.812], [-4.581, 0.475, 21.816], [-1.586, 3.303, 21.673], [-10.457, 0.471, 21.677], [-7.456, 3.294, 21.812]]}}], "notes_on_the_results": {"notes": ["at electron barriers under 0.23 eV the Fermi level is inside r²SCAN's own conduction band, whose electrons may hold the barrier up", "the search could add or remove atoms at the chemical potentials given, as if from a reservoir, and the interface energy includes what that gained; had the two crystals been their only source, with pure elements left over, the same cells would give 1.40 J/m², or less if those elements reacted in turn", "the calculated gap is 0.2 to 0.4 eV narrower than the measured one"]}, "run_times": ["structure search with the learned potential PET-MAD, 3 runs (88 to 139 atoms): 492 to 708 s each on 16 vCPUs (AMD EPYC, Intel Xeon).", "r²SCAN relaxation in our DFT code, 3 runs (88 to 139 atoms): 61 to 187 s each on 16 vCPUs (AMD EPYC).", "r²SCAN single point in our DFT code (88 atoms): 273 s on 16 vCPUs (AMD EPYC).", "r²SCAN single point in our DFT code (139 atoms): 119 s on 60 vCPUs (AMD EPYC).", "r²SCAN single point in our DFT code (134 atoms): 175 s on 16 vCPUs (AMD EPYC)."]}